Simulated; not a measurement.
{"formula": "LaPd4In2Sn", "space_group": "R-3m", "property": "orbital make-up of the electronic states", "method": {"name": "r²SCAN, with Löwdin's projections of the states", "program": "our DFT code", "known_error": "In our tests on 61 crystals, our DFT code and VASP agreed within 0.05 eV on a centre and 1 point on a share nine times in ten, but another choice of orbitals often changes a share by 10 to 60% of itself, and typically moves a centre by 0.1 eV, or by 0.3 for an early metal's d and 0.7 for a metal's p."}, "notes": ["Our DFT code projects the states on free atoms' orbitals, made orthogonal by Löwdin's method, and our own script averages over energy, so counts and shares are approximate.", "A shell's centre is the mean energy of the middle 80% of its filled states, over all its element's atoms, and its marks are the means around their 10% and 90% points. Its count includes its share of the bonds, so a formally empty shell has one too.", "Energies are from the Fermi level, and states are counted down to −12 eV, or −17 for La 5d, In 5s, In 5p, Sn 5s and Sn 5p. A shell may have gaps between its marks, so its centre is a mean and needn't be a level. Weight in a distant band can pull a mark far out, and the centre too.", "Densities of states are of both spins, and are converged to about 5%, except beside narrow peaks and in dips. Those at the Fermi level are averaged over about 0.1 eV, so beside a steep edge they take in its tail.", "The rest of the states lies in shells that aren't named, such as most elements' outer s, or in no orbital, as between the atoms. Most metals' empty p shells aren't projected on, so their neighbours' counts and shares take in part of that weight.", "The d shell of La is wide enough to take in part of the neighbours' states, so its weight in the filled states and at the Fermi level can be too high.", "The f shell of La is empty in the free atom, so its count is mixed in from other states, and its weight in the filled states and at the Fermi level depends much on the projection.", "These states are calculated without spin–orbit coupling, which would split In 5p and Sn 5p."], "values": {"filled_shells": {"La 5d": {"electrons_per_atom": 2.0, "centre_eV": -1.99, "lower_mark_eV": -5.2, "upper_mark_eV": -0.2}, "La 4f": {"electrons_per_atom": 0.1, "centre_eV": -1.84, "lower_mark_eV": -3.9, "upper_mark_eV": -0.2}, "Pd 4d": {"electrons_per_atom": 9.3, "centre_eV": -3.23, "lower_mark_eV": -4.6, "upper_mark_eV": -2.0}, "In 5s": {"electrons_per_atom": 1.2, "centre_eV": -5.91, "lower_mark_eV": -7.7, "upper_mark_eV": -1.5}, "In 5p": {"electrons_per_atom": 2.0, "centre_eV": -2.91, "lower_mark_eV": -6.4, "upper_mark_eV": -0.5}, "Sn 5s": {"electrons_per_atom": 1.3, "centre_eV": -8.11, "lower_mark_eV": -10.0, "upper_mark_eV": -1.6}, "Sn 5p": {"electrons_per_atom": 2.5, "centre_eV": -4.24, "lower_mark_eV": -7.0, "upper_mark_eV": -0.8}}, "states_at_the_fermi_level_per_eV_per_atom": 0.49, "mean_states_per_eV_per_atom_in_ranges_from_the_fermi_level": {"−1.5 to 0 eV": 0.49, "−0.3 to 0 eV": 0.5, "0 to 0.3 eV": 0.49, "0 to 1.5 eV": 0.45}, "shares_at_the_fermi_level_percent": {"La 5d": 26, "Pd 4d": 24, "In 5p": 20, "Sn 5p": 10, "In 5s": 4, "Sn 5s": 3, "La 4f": 2, "the rest": 12}, "states_at_the_fermi_level_per_eV_per_atom_of_its_element": {"La 5d": 1.04, "La 4f": 0.078, "Pd 4d": 0.23, "In 5s": 0.08, "In 5p": 0.4, "Sn 5s": 0.1, "Sn 5p": 0.38}}, "structure": {"cell": {"a": 4.557, "c": 27.233}, "sites": [["La", "3a", 0, 0, 0], ["Pd", "6c", 0, 0, 0.1356], ["Pd", "6c", 0, 0, 0.4008], ["In", "6c", 0, 0, 0.2453], ["Sn", "3b", 0, 0, 0.5]], "relaxed_in": "r²SCAN", "starting_structure": "a calculated one from the Alexandria database"}, "ground_state": {"method": "r²SCAN", "program": "our DFT code", "energy_above_hull_meV_per_atom": 111, "magnetic_order": "none"}, "notes_on_the_results": {"notes": ["Within 1.5 eV of the Fermi level the density of states, per eV and atom and averaged over about 0.1 eV, is highest (0.64) at −0.95 eV. Within 1.5 eV of the Fermi level it is lowest (0.32) at the lower end of that range."]}, "run_times": {"this_property": ["Our DFT code, r²SCAN single point with density of states (8 atoms, 9×9×9 k-mesh, 17×17×17 k-mesh for the density of states): 44 s on 16 vCPUs (AMD EPYC)."]}}